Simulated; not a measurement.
{"formula": "Y2MgHfO6", "space_group": "R3", "property": "refractive index and optical absorption", "method": {"name": "r²SCAN by independent particles, moved to HSE06's gap, without excitons, local fields, phonons or spin–orbit coupling", "program": "dft", "known_error": "In our tests on 54 crystals with direct gaps over 1.2 eV, it missed the refractive index measured below the gap by 3% on average, while Abbe numbers were about a quarter too high, and absorption near the edge was often only half the measured."}, "notes": ["The onsets share the error of HSE06's gap. In our tests on 19 crystals other than halides to which it gave over 6 eV, HSE06 missed the measured gap, mostly an edge of absorption, by 0.65 eV on average, and was usually too narrow.", "The remaining notes are on the crystal's structure and ground state.", "The gap in r²SCAN is typically 20 to 30% too narrow, by our tests."], "structure": {"cell": {"a": 5.545, "c": 14.296}, "sites": [["Y", "3a", 0, 0, 0], ["Y", "3a", 0, 0, 0.4987], ["Mg", "3a", 0, 0, 0.7194], ["Hf", "3a", 0, 0, 0.2182], ["O", "9b", 0.0606, 0.3505, 0.2851], ["O", "9b", 0.0621, 0.7025, 0.7861]], "relaxed_in": "r²SCAN", "starting_structure": "a calculated one from the Alexandria database"}, "values": {"refractive_index_at_long_wavelengths": 1.92, "electronic_permittivity": 3.71, "refractive_index_at_589_nm": 1.95, "refractive_index_at_589_nm_by_polarisation": {"across c": 1.97, "along c": 1.92}, "birefringence_at_long_wavelengths": 0.043, "birefringence_at_589_nm": 0.046, "abbe_number": 47, "onset_of_direct_absorption_at_1_per_μm_eV": 6.49, "onset_above_band_gap_eV": 0.12, "onset_of_direct_absorption_at_10_per_μm_eV": 6.66, "direct_absorption_at_589_nm_per_μm": 0, "efficiency_of_an_ideal_solar_cell_0.5_μm_thick_by_direct_absorption_percent": 0.0}, "ground_state": {"method": "r²SCAN", "program": "dft", "energy_above_hull_meV_per_atom": 66, "magnetic_order": "none"}, "notes_on_the_results": {"notes": ["Every transition is moved up by 0.98 eV, which makes the least direct gap 6.37 eV, as in HSE06. That is also its band gap.", "The transition across r²SCAN's least direct gap, at Γ, is weak: its Kane energy 2|p|²/m is 0.97 eV, as a mean over polarisations (0.00 across c and 2.9 along c). The first transition at that point whose mean Kane energy is 1 eV or more lies 0.13 eV higher.", "Some polarisation reaches 1 per μm at 6.40 eV, and at 6.50 eV all of them do, a spread of 0.10 eV. By axis, it is first reached at 6.50 eV across c and 6.40 eV along c.", "Up to 13 eV, the mean ε₂, smoothed by 0.1 eV, has peaks of 5.3 at 7.9 eV and 5.6 at 10.3 eV."]}, "run_times": {"this_property": ["HSE06 single point with band energies (10 atoms, 50 k-points, bands at 5 k-points): 21 s on 16 vCPUs (AMD EPYC).", "r²SCAN single point with independent-particle optics (10 atoms, 5×5×5 k-mesh, 91 bands, k·p interpolation between the k-points): 42 s on 4 vCPUs (AMD EPYC).", "r²SCAN single point with independent-particle optics (10 atoms, 5×5×5 k-mesh, 1 k-point for the optics, 34 empty bands): 16 s on 4 vCPUs (AMD EPYC).", "Together these used 9.5 vCPU-minutes."]}}